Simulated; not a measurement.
{"formula": "SrCuTaS4", "space_group": "P2_1/m", "property": "vacancy", "of": {"defect": "S vacancy", "charge": 0}, "method": {"name": "r²SCAN+rVV10 supercell, relaxed in a fixed cell", "program": "dft", "known_error": "In 25 pure metals the vacancy's energy was 0.3 eV from the measured one on average and up to 1.1 eV off, and five vacancies other than O's in compounds with a gap were 0.2 to 1.1 eV too low; no alloy or metallic compound was checked, and of magnetic compounds only two oxides, whose O vacancies were 0.3 and 0.9 eV too high."}, "notes": ["Only the neutral defect was calculated, though in a crystal with a gap a charged one may cost less.", "An element's sites are numbered in the order in which the structure lists them.", "The values leave out spin–orbit coupling.", "The remaining notes are on the crystal's structure and ground state.", "r²SCAN+rVV10 puts Cu's and Ag's filled d levels too high, so such a compound's gap is typically 0.6 to 1.1 eV too narrow, and can close."], "values": {"formation_energy_with_its_atom_put_in_its_element_eV": null, "element_as": null, "change_of_net_moment_muB": null}, "structure": {"cell": {"a": 5.682, "b": 7.841, "c": 7.777, "beta": 100.26}, "sites": [["Sr", "2e", 0.1874, 0.25, 0.1058], ["Cu", "2e", 0.3026, 0.25, 0.6957], ["Ta", "2e", 0.7929, 0.25, 0.6958], ["S", "2e", 0.495, 0.25, 0.4595], ["S", "2e", 0.6158, 0.25, 0.937], ["S", "4f", 0.0515, 0.024, 0.7311]], "relaxed_in": "r²SCAN+rVV10", "starting_structure": "a calculated one from the Alexandria database"}, "ground_state": {"method": "r²SCAN+rVV10", "program": "dft", "energy_above_hull_meV_per_atom": 105, "magnetic_order": "none"}, "notes_on_the_results": {"notes": ["Its energy isn't settled. Of the 62 atoms over 5.3 Å away, it moves 13 by more than the 0.5 Å that is allowed. The largest such move is S's 0.88 Å, so the supercell may be too small for it, or the crystal unstable. The crystal itself has a lower form, into which the defect lets it relax. With the atom put back, the supercell of 84 atoms relaxes to 4 meV per atom under the crystal, or 0.32 eV in all. There S has moved furthest, by 0.87 Å, and to within 0.1 Å the space group is P1. In a supercell of 84 atoms that repeats every 13.0 Å, the calculation gave 3.61 eV for the vacancy on S3, against orthorhombic S₈ (space group Fddd). The vacancy is set against the supercell relaxed without it, which lies 0.32 eV under the undistorted crystal. A lone vacancy's energy in this crystal may be very different, so nothing here counts as a value. A learned potential (PET-OMat) finds the crystal itself ready to distort, as DFT does, so DFT started from the undistorted crystal. Other minima weren't looked for, and one may be lower."]}, "run_times": {"this_property": ["The learned potential PET-OMat, relaxations of a supercell with a vacancy (83 atoms, 3 defect positions): 3.2 min on 16 vCPUs (AMD EPYC).", "r²SCAN+rVV10 relaxation in a fixed cell, 4 runs (4 k-points): from 58 s (84 atoms, 7 steps) to 2.3 min (83 atoms, 11 steps) on 16 vCPUs, summing to 6.6 min.", "r²SCAN+rVV10 single point, 8 runs: from 37 s (84 atoms, 2×2×2 k-mesh) to 1.7 min (83 atoms, 4 k-points, spin-polarised) on 16 vCPUs, summing to 9.1 min.", "r²SCAN+rVV10 single point, 2 runs (14 atoms): 10 s (48 k-points) and 13 s (24 k-points) on 4 vCPUs.", "Together these used 5.1 vCPU-hours.", "Its runs, timed or not, include those on the perfect crystal, but not any shared ones behind its element's energy."]}}